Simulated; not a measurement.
{"formula": "TiCoNiIn", "space_group": "F-43m", "property": "magnetic moments under pressure", "method": {"name": "r²SCAN, from cells of slightly less and more volume with the shape and atoms relaxed, at 0 K", "program": "dft", "known_error": "In our tests of r²SCAN on three strongly magnetic metals, the net moment's fall with pressure was within 12% of the measured one in two of them, but three times too small in YFe₂, and in 29 crystals whose d ln m/d ln V was 1 or more, another meta-GGA found no magnetic order in half, and typically differed by a factor of two in the rest."}, "notes": ["The remaining notes are on the crystal's structure and ground state.", "r²SCAN puts the magnetic metals Cr, Fe and Co too low in energy beside many of their compounds, so one that has been made can seem unstable, most of all where that element is among its competing phases.", "r²SCAN can give a metal moments that are too large, or that the real one lacks, and can choose the wrong order."], "values": {"log_moment_slope_with_log_volume": 0.71, "hydrostatic_bulk_modulus_GPa": 156}, "structure": {"cell": {"a": 6.091}, "sites": [["Ti", "4a", 0, 0, 0], ["Co", "4c", 0.25, 0.25, 0.25], ["Ni", "4d", 0.75, 0.75, 0.75], ["In", "4b", 0.5, 0.5, 0.5]], "relaxed_in": "r²SCAN", "starting_structure": "a calculated one from the Open Quantum Materials Database"}, "ground_state": {"method": "r²SCAN", "program": "dft", "energy_above_hull_meV_per_atom": 10, "magnetic_order": "ferromagnetic"}, "notes_on_the_results": {"notes": ["With 2% less and more volume (steps of 0.02 in ln V), and the shape and atoms relaxed, in the same magnetic order, the pressure changes by +3.26 and −2.98 GPa, which is a bulk modulus of 156 GPa.", "The integral of the spin density's size, which is 0.58 μB per atom, changes by −1.28% when squeezed and by +1.55% when stretched, so d ln m/d ln V is 0.71. The net moment changes by −0.001 and +0.001 μB per formula unit."]}, "run_times": {"this_property": ["r²SCAN relaxation in a fixed cell, 3 runs (4 atoms, 16×16×16 k-mesh, spin-polarised, 1 step): 13 to 17 s each on 16 vCPUs, summing to 45 s."]}}